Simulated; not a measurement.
{"formula": "SrS2O6", "space_group": "R3", "property": "band gap", "method": {"name": "HSE06, without phonons or spin–orbit coupling, but for the values that name the coupling", "program": "dft"}, "notes": ["HSE06's band edges were sought on its k-mesh, at points where the ground state's bands lie at or near their edges, and where its own levels pointed to a narrower gap. So a place that symmetry doesn't fix is usually taken from those bands, and is only rough.", "Coordinates of k are in the reciprocal axes of the conventional cell."], "values": {"band_gap_eV": 6.93, "gap_type": "indirect", "valence_top_at": "zone-boundary point k = (0, 0, 1.5)", "conduction_bottom_at": "Γ", "least_direct_gap_eV": 7.24, "least_direct_gap_at": "near k = (0, 0, 1.14)", "band_gap_with_spin_orbit_eV": 6.93}, "structure": {"cell": {"a": 5.883, "c": 16.484}, "sites": [["Sr", "3a", 0, 0, 0], ["S", "3a", 0, 0, 0.2676], ["S", "3a", 0, 0, 0.3981], ["O", "9b", 0.1297, 0.4009, 0.0859], ["O", "9b", 0.1393, 0.7419, 0.9128]], "relaxed_in": "r²SCAN+rVV10", "starting_structure": "a calculated one from the Alexandria database"}, "ground_state": {"method": "r²SCAN+rVV10", "program": "dft", "energy_above_hull_meV_per_atom": 138, "band_gap_eV": 5.9, "magnetic_order": "none"}, "notes_on_the_results": {"notes": ["Spin–orbit coupling doesn't change the gap in r²SCAN on this structure, and so is taken not to change HSE06's."], "on_the_method": {"known_error": "In our tests on 19 crystals other than halides to which it gave over 6 eV, HSE06 missed the measured gap, mostly an edge of absorption, by 0.65 eV on average, and was usually too narrow."}}, "run_times": {"this_property": ["HSE06 single point with band energies (9 atoms, 50 k-points, bands at 3 k-points): 14 s on 16 vCPUs (AMD EPYC).", "r²SCAN single point, 2 runs (9 atoms): 7 s (4×4×4 k-mesh) and 11 s (245 k-points) on 4 vCPUs (AMD EPYC).", "r²SCAN single point with band energies, 2 runs (9 atoms, 4×4×4 k-mesh): 9 s (bands at 28 k-points) and 11 s (bands at 81 k-points) on 4 vCPUs (AMD EPYC).", "r²SCAN+SOC single point with band energies (9 atoms, 4×4×4 k-mesh, with a search for the band edges over many further k-points): 9 s on 16 vCPUs (AMD EPYC).", "Together these used 8.7 vCPU-minutes.", "Of these, the runs added for a study of the band edges with spin–orbit coupling (methods run: r²SCAN, r²SCAN+SOC) used 4.9 vCPU-minutes.", "A calculation may also rest on runs that weren't added for it."]}}